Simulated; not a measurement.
{"formula": "Sc4C3", "space_group": "I-43d", "property": "point defect", "of": {"defect": "Si on C's site"}, "method": {"name": "r²SCAN supercell at one k-point, searched from several starting structures in PBEsol, corrected for its size, and set against HSE06's band edges", "program": "VASP 6.6.1, with our DFT code for the band edges and the permittivity, and pydefect 0.10.1 for the correction", "known_error": "This sort of defect wasn't checked systematically, but donors' levels deeper than 0.1 eV were 0.4 eV from measured ones on average, and anion vacancies' 0.6 eV; formation energies were 0.5 eV off for Schottky and Frenkel pairs, nearly all in halides, and a like calculation of neutral oxygen vacancies was 0.8 eV off."}, "notes": ["An electron that might trap itself beside it wasn't sought. Only the nearest neighbours are listed, so longer bonds may be left out.", "The remaining notes are on the crystal's structure and ground state.", "In an intermetallic compound, boride, carbide or silicide of a transition metal, the gap in r²SCAN can be too wide as well as too narrow."], "structure": {"cell": {"a": 7.203}, "sites": [["Sc", "16c", 0.0491, 0.0491, 0.0491], ["C", "12a", 0.375, 0, 0.25]], "relaxed_in": "r²SCAN", "starting_structure": "a calculated one from the Materials Project"}, "values": {"host_band_gap_eV": 1.01, "stable_charges": [0], "transition_levels": [], "formation_energy_with_fermi_level_at_valence_band_top_eV": {"0": 2.07}, "formation_energy_with_fermi_level_in_mid_gap_eV": 2.07, "growth_for_these_energies": {"favours_the_defect": "most", "chemical_potentials_from_elements_at_0_K_eV": {"Si": -0.91, "C": -0.3}, "in_equilibrium_with": ["solid Sc₁₅C₁₉ from the Materials Project", "solid Sc₃SiC (structure by analogy)"]}}, "ground_state": {"method": "r²SCAN", "program": "our DFT code", "energy_above_hull_meV_per_atom": 0, "magnetic_order": "none"}, "notes_on_the_results": {"notes": ["Charges from +2 to −2 were calculated, in a supercell of 56 atoms whose images lie 10.2 Å apart. There, at one mean-value k-point, away from Γ, VASP relaxed 13 defect structures with PBEsol, and then, with r²SCAN, the best at each charge that the defect held. A relaxation stops, often at its first step in the second functional, once it is predicted to gain under 4 meV more in the first or 8 meV in the second, and that gain is counted. One that runs out of steps may have up to 50 meV left. The size correction (after Kumagai and Oba) uses a static permittivity of 52.", "Aligned by the mean electrostatic potential, HSE06's valence-band top lies 0.16 eV below r²SCAN's, and its conduction-band bottom 0.27 eV above r²SCAN's, whose gap is 0.58 eV with the supercell's settings. Unless it is said below, a deep level stays put while those edges move, so its depth changes by that edge's shift.", "The defect is neutral at every Fermi level, with no level in the gap.", "At a charge of 0, it has 8 Sc at 2.51 to 2.79 Å, where C had 8 Sc at 2.25 to 2.78 Å."]}, "run_times": {"this_property": ["Our DFT code, r²SCAN single point (14 atoms, 4×4×4 k-mesh): 8 s on 4 vCPUs (AMD EPYC).", "Our DFT code, HSE06 single point with band energies (14 atoms, 5×5×5 k-mesh, bands at 2 k-points): 63 s on 16 vCPUs (AMD EPYC).", "Our DFT code, r²SCAN single point with band energies (14 atoms, 5×5×5 k-mesh, bands at 4 k-points): 8 s on 4 vCPUs (AMD EPYC).", "Our DFT code, r²SCAN DFPT Γ-point phonons, permittivity and Born charges with their ground state (14 atoms, 6×6×6 k-mesh, 10×10×10 k-mesh for the density and further k-points of its own for the field's response): 57 s on 16 vCPUs (AMD EPYC).", "pydefect, finite-size charge corrections, 12 runs: 2 s each on 4 vCPUs (AMD EPYC), summing to 24 s.", "Its runs, timed or not, include those on the perfect crystal, and any on an element, but not those behind its hull of competing phases."]}}